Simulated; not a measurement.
{"kind": "a ferroelectric domain wall's energy and its barrier to moving", "material": "BeO", "phase": "wurtzite (P6₃mc), whose non-polar parent has flat hexagonal layers. That phase is assumed, and needn't be the stable one, nor switch in practice", "condition": "a bulk crystal strained across its polar axis, by +4% in both directions, with c relaxed, as in a film", "wall": "180° wall on (21-30), an IDB* with a kink every 2½ cells, whose step moves those kinks", "method": "Plane-wave PAW DFT at 0 K, with no applied field and no zero-point energy, in our DFT code, whose builds are named with the runs below. The main method is r²SCAN+rVV10, on whose forces the structures were relaxed. The periodic cell has 108 sites and two walls, and is 25 Å long. Its first two vectors are the single domain's, and its third was free, under that domain's own stress, so that the energies are enthalpies. The two domains were joined at a plane and relaxed, from 3 starts. The learned potential PET-MAD then relaxed 15 shaken or shifted copies of one wall, and found no other low form that passed our tests. The step is a climbing elastic band of 7 images, on which one wall moves by 0.91 Å to its next like place, everywhere at once. PET-MAD relaxed 4 starting paths, and DFT 2 of them, with steps that the potential proposed. All that was done again in r²SCAN and PBEsol, each from its own relaxed crystal. The values in LDA and HSE06 are single points on the main method's structures, stretched to each one's own lattice, which tend to agree better than separate relaxations would. Our DFT code's energies are on a 4×3×1 k-mesh through Γ, where the relaxations had it shifted, at a cutoff of 540 eV (510 in HSE06). Its search for lower electronic states was on for each of those points, which were closed shells, without spin. A real wall moves far more easily, by small nuclei and with the help of heat.", "numerical_checks": "In a few early wurtzites and PbTiO₃, VASP's wall energies and barriers on the same structures lay within 3% of these. In 19 walls a search three times as wide changed no energy by over 0.1%, and lowered no barrier by over 3.4 mJ/m² (7%). In short cells of 17 wurtzites and PbTiO₃ the RPA's wall energies lay 3 to 14% over r²SCAN's, and its barriers within 9%. In AgI, CuI and CuBr its energies were 25 to 290% higher, and its barriers up to 41%. In nine fluorites its energies lay within 3%, but for the Pbca wall's, which were about 10 mJ/m² (35 to 71%) lower, and its barriers were up to 54% higher. In longer cells GaN's values moved by under 1%, and the energy and barrier of PbTiO₃'s 90° wall by 1.5 and 11%.", "series": ["The 180° wall on (21-30), an IDB* with a kink every 2½ cells, whose step moves those kinks, in bulk BeO that is strained across its polar axis, changing the biaxial strain"], "lab_check": "No measured barrier or binding energy was found, nor any directly measured wall energy, so those are unchecked. The main method met five of six marks on walls' structure and gap, which were set beforehand. At GaN's (10-10) wall one domain's Ga layers lie 7.5 pm along c from the other's N layers, against a measured 8 ± 1 (7% less), and the wall expands by 4.7 pm, against 0 ± 4, which is the miss (1.7% of the planes' spacing; Labat et al., doi:10.1021/acsnano.5b03857). That plane is lower than (11-20), as is seen. The gap there is unchanged within 0.4%, where luminescence suggests a fall of 0.55% (arXiv:1607.04036). That met its mark only barely, so small changes of a gap shouldn't be trusted. In GaN with 31% Sc, the steps between facing columns are 2% larger for the metals, and 15% smaller for N, than those imaged in a film that its authors modelled at that share (arXiv:2312.08645).", "wall_energy_mJ_per_m2": {"r²SCAN+rVV10": 216.3, "r²SCAN": 203.4, "PBEsol": 207.1, "LDA": 231.0, "HSE06": 194.4}, "barrier_to_one_step_mJ_per_m2": {"r²SCAN+rVV10": 162.0, "r²SCAN": 162.1, "PBEsol": 149.2, "LDA": 160.2, "HSE06": 162.5}, "agreement": "The methods agree on the sign of the wall's energy, and span 16% of the largest value. The methods agree on the sign of the barrier, and span 8% of the largest value.", "frame": "The wall lies in the xy plane, with the domain A above it and B below, and a step moves it upwards, so that B grows. From the non-polar parent, A's cations are shifted against its anions towards +x, and B's towards −x, and at a 90° wall both towards +z as well. A row is a line of atoms along x.", "in_r²SCAN+rVV10": {"single_domain": {"lattice_Å": {"a": 2.794, "c": 4.3}, "tensile_stress_GPa": {"a": 18.7, "c": 0.0}, "change_of_polarisation_as_the_wall_passes_by_Berry_phases_µC_per_cm2": 227.7}, "expansion_across_the_wall_pm": 3, "offset_of_A's_cation_lattice_from_B's_along_x_and_y_pm": [67, 0], "rows_across_the_wall": {"columns": "element, height above the wall (Å), shift along x (Å) from the middle of its three anions in the basal plane and the two along c", "rows": ["Be -5.8 -0.507", "Be -5.2 -0.506", "Be -4.9 -0.506", "Be -4.3 -0.506", "Be -4.0 -0.508", "Be -3.4 -0.507", "Be -3.0 -0.509", "Be -2.4 -0.507", "Be -2.1 -0.508", "Be -1.5 -0.508", "Be -1.2 -0.429", "Be -0.6 -0.429", "Be -0.3 -0.429", "Be 0.3 0.429", "Be 0.6 0.429", "Be 1.2 0.429", "Be 1.5 0.508", "Be 2.1 0.508", "Be 2.4 0.507", "Be 3.0 0.509", "Be 3.4 0.507", "Be 4.0 0.508", "Be 4.3 0.506", "Be 4.9 0.506", "Be 5.2 0.506", "Be 5.8 0.507", "Be 6.1 0.507"]}, "bonds_and_charges": {"about": "An ion's neighbours are the counter-ions within 1.27 times the mean of its three shortest bonds.", "in_a_domain": {"Be": {"ions_by_number_of_neighbours": {"4": 2}, "shortest_mean_longest_bond_Å": [1.644, 1.679, 1.692], "least_and_most_Bader_charge": [1.76, 1.76]}, "O": {"least_and_most_Bader_charge": [-1.76, -1.76]}}, "within_2.9_Å_of_the_wall": {"Be": {"ions_by_number_of_neighbours": {"4": 12}, "shortest_mean_longest_bond_Å": [1.639, 1.674, 1.705], "least_and_most_Bader_charge": [1.76, 1.76]}, "O": {"least_and_most_Bader_charge": [-1.76, -1.76]}}, "the_same_at_the_top_of_the_step": {"Be": {"ions_by_number_of_neighbours": {"4": 13}, "shortest_mean_longest_bond_Å": [1.632, 1.68, 2.063], "least_and_most_Bader_charge": [1.76, 1.77]}, "O": {"least_and_most_Bader_charge": [-1.77, -1.75]}}}, "step": {"wall's_area_in_the_cell_Å2": 31.8, "images'_energies_meV": [0, 154, 321, 231, 322, 195, 31, 3, 0], "share_of_the_step's_dipole_by_formal_charges": [0.0, 0.13, 0.31, 0.5, 0.69, 0.85, 0.96, 1.0, 1.0], "furthest_move": "Be, by 0.65 Å", "order": "The cell's 2 moving rows go one after another.", "field_that_would_tilt_every_image_below_the_start_to_first_order_MV_per_cm": 29.0}}, "in_r²SCAN": {"lattice_Å": {"a": 2.799, "c": 4.307}, "tensile_stress_GPa": {"a": 18.5, "c": 0.0}, "change_of_polarisation_as_the_wall_passes_by_Berry_phases_µC_per_cm2": 227.6}, "in_PBEsol": {"lattice_Å": {"a": 2.8, "c": 4.301}, "tensile_stress_GPa": {"a": 17.6, "c": 0.0}, "change_of_polarisation_as_the_wall_passes_by_Berry_phases_µC_per_cm2": 225.5}, "band_edges": {"about": "On the k-mesh, with the potentials lined up in the middles of the domains.", "r²SCAN+rVV10": {"gap_of_a_single_domain_eV": 7.668, "gap_of_the_cell_with_walls_eV": 7.584, "shifts_of_its_valence_and_conduction_edges_eV": [0.05, -0.03]}, "HSE06": {"gap_of_a_single_domain_eV": 8.782, "gap_of_the_cell_with_walls_eV": 8.703, "shifts_of_its_valence_and_conduction_edges_eV": [0.05, -0.03]}}, "structure_in_r²SCAN+rVV10": {"about": "The atoms within 5.5 Å of the plane where the domains were joined, in Å.", "cell": [[4.3, 0.0, 0.0], [0.0, 7.394, 0.0], [0.0, 2.645, 24.763]], "atoms": ["Be -0.339 2.639 -5.198", "O 2.318 2.639 -5.199", "Be 1.811 4.223 -4.894", "O 0.168 4.223 -4.894", "Be -0.338 -0.001 -4.283", "O 2.318 -0.001 -4.284", "Be 1.810 1.584 -3.982", "O 0.168 1.584 -3.980", "Be -0.339 4.753 -3.371", "O 2.318 4.751 -3.370", "Be 1.809 6.333 -3.069", "O 0.167 6.334 -3.066", "Be -0.339 2.109 -2.447", "O 2.320 2.111 -2.451", "Be 1.810 3.694 -2.144", "O 0.170 3.693 -2.147", "Be -0.341 6.871 -1.530", "O 2.320 6.866 -1.538", "Be 1.820 1.044 -1.265", "O 0.164 1.047 -1.255", "Be -0.331 4.253 -0.646", "O 2.315 4.242 -0.642", "Be 1.819 5.793 -0.346", "O 0.165 5.803 -0.339", "Be 0.322 1.600 0.348", "O 1.976 1.590 0.341", "Be 2.473 3.140 0.647", "O -0.173 3.151 0.643", "Be 0.322 6.349 1.266", "O 1.978 6.346 1.256", "Be 2.483 0.522 1.531", "O -0.179 0.527 1.539", "Be 0.332 3.699 2.145", "O 1.972 3.700 2.148", "Be 2.480 5.285 2.448", "O -0.178 5.282 2.453", "Be 0.332 1.060 3.071", "O 1.974 1.059 3.067", "Be 2.481 2.640 3.373", "O -0.176 2.642 3.372", "Be 0.332 5.810 3.983", "O 1.974 5.809 3.981", "Be 2.480 7.395 4.284", "O -0.176 7.394 4.285", "Be 0.330 3.170 4.895", "O 1.974 3.170 4.896", "Be 2.480 4.755 5.200", "O -0.176 4.754 5.200"]}, "run_times": ["r²SCAN+rVV10 relaxation of the unit cell in our DFT code, with starts or steps proposed by the learned potential PET-MAD, and its Berry phases, 2 runs (4 atoms): 26 to 45 s each on 8 vCPUs (AMD EPYC).", "r²SCAN+rVV10 relaxations and elastic bands of a clean wall in our DFT code, with starts or steps proposed by the learned potential PET-MAD (108 atoms): 800 s on 16 vCPUs (AMD EPYC).", "r²SCAN+rVV10 single points in our DFT code, with a search for lower electronic states (108 atoms): 45 s on 16 vCPUs (AMD EPYC).", "LDA relaxation of the unit cell in our DFT code, with starts or steps proposed by the learned potential PET-MAD, and its Berry phases, 2 runs (4 atoms): 32 to 42 s each on 8 vCPUs (AMD EPYC).", "LDA single points in our DFT code, with a search for lower electronic states (108 atoms): 23 s on 16 vCPUs (AMD EPYC).", "HSE06 relaxation of the unit cell in our DFT code, with starts or steps proposed by the learned potential PET-MAD, 2 runs (4 atoms): 17 to 25 s each on 8 vCPUs (AMD EPYC).", "HSE06 single points in our DFT code, with a search for lower electronic states (108 atoms): 27 s on one H200.", "r²SCAN relaxation of the unit cell in our DFT code, with starts or steps proposed by the learned potential PET-MAD, and its Berry phases, 2 runs (4 atoms): 25 to 28 s each on 8 vCPUs (AMD EPYC).", "r²SCAN relaxations and elastic bands of a clean wall in our DFT code, with starts or steps proposed by the learned potential PET-MAD (108 atoms): 490 s on 16 vCPUs (AMD EPYC).", "r²SCAN single points in our DFT code, with a search for lower electronic states (108 atoms): 63 s on 16 vCPUs (AMD EPYC).", "PBEsol relaxation of the unit cell in our DFT code, with starts or steps proposed by the learned potential PET-MAD, and its Berry phases, 2 runs (4 atoms): 19 to 27 s each on 8 vCPUs (AMD EPYC).", "PBEsol relaxations and elastic bands of a clean wall in our DFT code, with starts or steps proposed by the learned potential PET-MAD (108 atoms): 627 s on 16 vCPUs (AMD EPYC).", "PBEsol single points in our DFT code, with a search for lower electronic states (108 atoms): 31 s on 16 vCPUs (AMD EPYC)."]}